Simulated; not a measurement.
{"formula": "Ca6PdO8", "space_group": "Fm-3m", "property": "band gap", "method": {"name": "HSE06, without phonons or spin–orbit coupling, but for the values that name the coupling", "program": "dft", "known_error": "We have no test on such crystals, and in our tests on nine compounds of Pd, Pt or Ir without moments, none an oxide, fluoride or chloride, HSE06 missed the measured gap by 0.3 eV on average, either way."}, "notes": ["If this gap lies between the filled and the empty d levels of Pd, excitations within that shell can absorb light far below it."], "values": {"band_gap_eV": 3.27, "gap_type": "direct", "valence_top_at": "X", "conduction_bottom_at": "X", "least_direct_gap_eV": 3.27, "band_gap_with_spin_orbit_eV": 3.22}, "structure": {"cell": {"a": 9.435}, "sites": [["Ca", "24d", 0, 0.25, 0.25], ["Pd", "4a", 0, 0, 0], ["O", "8c", 0.25, 0.25, 0.25], ["O", "24e", 0.2195, 0, 0]], "relaxed_in": "r²SCAN", "starting_structure": "a guess, made by putting other elements into another crystal's structure, and relaxing or resizing it with learned potentials"}, "ground_state": {"method": "r²SCAN", "program": "dft", "energy_above_hull_meV_per_atom": 0, "band_gap_eV": 1.9, "magnetic_order": "none"}, "notes_on_the_results": {"notes": ["The gap with spin–orbit coupling is HSE06's, less the 0.05 eV that the coupling takes from the gap in r²SCAN on this structure."]}, "run_times": {"this_property": ["HSE06 single point (15 atoms, 4×4×4 k-mesh): 15 s on 16 vCPUs (AMD EPYC).", "r²SCAN+SOC single point with band energies (15 atoms, 4×4×4 k-mesh, with a search for the band edges over many further k-points): 9 s on 16 vCPUs (Intel Xeon).", "Together these used 6.4 vCPU-minutes.", "Of these, the runs added for a study of the band edges with spin–orbit coupling (methods run: r²SCAN+SOC) used 2.4 vCPU-minutes.", "A calculation may also rest on runs that weren't added for it."]}}